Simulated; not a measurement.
{"formula": "Co5InGa4", "space_group": "P4/mmm", "property": "magnetocrystalline anisotropy and orbital moments", "method": {"name": "r²SCAN with spin–orbit coupling, in the projected form, by second variation, summed by tetrahedra", "program": "dft", "known_error": "On 20 ferromagnetic metals in our tests, given their measured structures and orders, it had the measured easy direction for 16 and the anisotropy constant within a factor of two for 10, but another order can reverse its sign. r²SCAN has no unique form for spins that can tilt. On 60 random magnets with small cells, in the DFT code but with smearing, older PAW data and coarser k-meshes, the spin–orbit part in its multicollinear form, which we trust less, differed from the projected form's by a median of 21%, and had the other sign for 6. In the projected form, second variation came within 10% of self-consistent runs for 56 of the 58 of those that had both."}, "notes": ["The anisotropy is for 0 K, and includes the dipolar energy. We haven't tested the orbital moments against measurements.", "The remaining notes are on the crystal's structure and ground state.", "r²SCAN puts the magnetic metals Cr, Fe and Co too low in energy beside many of their compounds, so one that has been made can seem unstable, most of all where that element is among its competing phases.", "r²SCAN can give a metal moments that are too large, or that the real one lacks, and can choose the wrong order."], "caution": "The crystal's structure or ground state is in some doubt; see the notes after the results.", "structure": {"cell": {"a": 2.904, "c": 14.683}, "sites": [["Co", "1a", 0, 0, 0], ["Co", "2g", 0, 0, 0.1897], ["Co", "2g", 0, 0, 0.3793], ["In", "1d", 0.5, 0.5, 0.5], ["Ga", "2h", 0.5, 0.5, 0.0958], ["Ga", "2h", 0.5, 0.5, 0.2877]], "relaxed_in": "r²SCAN", "starting_structure": "a calculated one from the Alexandria database"}, "values": {"anisotropy_constant_MJ_per_m3": 0.43, "anisotropy_energy_meV_per_magnetic_atom": 0.066, "easy_axis": "a", "direction_is_clear_of_the_k_point_error": true, "orbital_moments_μB": {"spins along a": {"Co1": 0.036, "Co2": 0.037, "Co3": 0.059}, "spins along c": {"Co1": 0.044, "Co2": 0.043, "Co3": 0.051}}}, "ground_state": {"method": "r²SCAN", "program": "dft", "energy_above_hull_meV_per_atom": 50, "magnetic_order": "antiferromagnetic"}, "notes_on_the_results": {"notes": ["In the calculated order, spins are opposed in all of the Co2–Co3 pairs at 2.78 Å and in all of the Co1–Co2 pairs at 2.79 Å. An element's sites are numbered as they come in the structure. The real crystal's pattern can be another.", "Spin–orbit coupling is added to the collinear state by second variation. In r²SCAN the spin moments within atomic spheres are Co1 ±0.86, Co2 ±0.80, Co3 ±1.05 μB.", "The easiest direction is a. Spins along c cost 0.066 meV per magnetic atom more, and along b, the hardest, 0.067. The barrier between the first two is K = 0.43 MJ/m³, to within about 0.01 from the k-points and how they are summed. The order has less symmetry than the crystal, and this is for the domain whose spins are reversed by the shortest step along b and kept by that along a.", "In meV per magnetic atom, the energy along c less that along a is made of +0.061 from spin–orbit coupling in second variation with smearing, +0.000 from removing the smearing and +0.005 from the dipolar fields between the atoms (without a sample's shape). Half the change in each element's spin–orbit energy is Co +0.055, In +0.003, Ga +0.002. That splits what two elements cause together equally between them, and would add up to the first part if second order were exact.", "Orbital moments are means over a site's atoms, projected on orthogonalised (Löwdin) atomic orbitals, in second variation, and positive where parallel to the atom's spin.", "The dipolar part is summed over the spin density of the run without spin–orbit coupling. It leaves out each atom's field on itself, taking an atom to be all the points that lie nearest to it. With touching spheres as the atoms, it would be +0.004 meV per magnetic atom, in place of +0.005.", "In its projected form, r²SCAN sees the spin density only along the direction that is being tested, so a tilt of the spins away from that direction has no exchange field.", "The finest k-mesh has 1,600 points. The directions' energies are summed on it by tetrahedra, which have no smearing but converge more slowly with the k-mesh. The density, the spin and orbital moments and the elements' shares have a Gaussian smearing of 0.1 eV. The PAW data and the cutoff, of 561 eV, are the defaults of the DFT code.", "The remaining notes are on the crystal's structure and ground state.", "In its magnetic order, a distortion strains the crystal by up to 1.7%, which is averaged out in the structure that is given."]}, "run_times": {"this_property": ["r²SCAN single point (20 atoms, 200 k-points, spin-polarised): 17 s on 8 vCPUs (Intel Xeon).", "NumPy and SciPy, dipolar sum over the spin density: 4 s on 8 vCPUs (Intel Xeon).", "r²SCAN single point with force-theorem magnetic anisotropy, continued from the converged state (20 atoms, 200 k-points, 1,600-point k-mesh for the non-self-consistent bands, spin-polarised): 5.3 min on 8 vCPUs (Intel Xeon).", "Together these used 45 vCPU-minutes."]}}